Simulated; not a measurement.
{"formula": "Zr3Co2Ge4", "space_group": "C2/m", "property": "magnetic ground state among collinear orders", "method": {"name": "r²SCAN", "program": "dft", "known_error": "On metals of V to Ni other than oxides and halides in our tests, it told rightly whether a magnet has a net moment or is an antiferromagnet in 82 of 96, made strong magnets' net moments 14% too large on average, and gave moments to 13 of 22 that have no magnetic order. Its competing phases and elements may have used any of our builds. Put on one zero, their energies agreed within 0.13 meV per atom in nine of ten, but about one magnetic run in fifty ended in another state."}, "notes": ["The moments are spins alone, and a site's is that within a sphere whose radius is about 0.4 of its atom's shortest bond.", "A label such as Zr2 counts that element's sites, in the structure's order.", "r²SCAN puts the magnetic metals Cr, Fe and Co too low in energy beside many of their compounds, so one that has been made can seem unstable, most of all where that element is among its competing phases.", "Plain r²SCAN's moments in the antiferromagnetic metals that we tested were about right where the measured ones are large, but 1 to 2 μB too high where those are about 2 μB or less. Plain r²SCAN also gives moments, small or large, to many metals that have no magnetic order."], "caution": "Some of these results are doubtful; see the notes after them.", "structure": {"cell": {"a": 10.056, "b": 4.04, "c": 7.705, "beta": 109.2}, "sites": [["Zr", "2a", 0, 0, 0], ["Zr", "4i", 0.3695, 0, 0.309], ["Co", "4i", 0.3123, 0, 0.6342], ["Ge", "4i", 0.0849, 0, 0.3959], ["Ge", "4i", 0.2943, 0, 0.9258]], "relaxed_in": "r²SCAN", "starting_structure": "a calculated one from the Alexandria database"}, "values": {"magnetic_order": "antiferromagnetic", "kind_of_order_is_decided_in_this_method": true, "net_moment_μB_per_formula_unit": 0.0, "site_moments_μB": {"Zr2": [0.03, -0.03], "Co": [1.06, -1.06]}, "list_of_orders": [{"order": "the ground state's order (spins opposed in none of the Co–Co pairs at 2.84 Å, all at 4.83 Å and all at 5.71 Å)", "energy_meV_per_magnetic_atom": -22}, {"order": "spins opposed in none of the Co–Co pairs at 2.84 Å, none at 4.83 Å and all at 5.71 Å", "energy_meV_per_magnetic_atom": -7.5}, {"order": "parallel spins", "energy_meV_per_magnetic_atom": 0}, {"order": "spins opposed in none of the Co–Co pairs at 2.84 Å, all at 4.83 Å and none at 5.71 Å", "energy_meV_per_magnetic_atom": 13.1}, {"order": "spins opposed in all of the Co–Co pairs at 2.84 Å, all at 4.83 Å and all at 5.71 Å", "energy_meV_per_magnetic_atom": 47}]}, "ground_state": {"method": "r²SCAN", "program": "dft", "energy_above_hull_meV_per_atom": 30}, "notes_on_the_results": {"notes": ["By their coarse meshes of k-points, the list's energies can be several meV off.", "Spins are parallel out to 4.04 Å, and opposed in all of the Co–Co pairs at 4.86 Å and in all at 5.42 Å. The spins form (100) layers 1.2 to 3.6 Å apart, two up and two down.", "This is the lowest state found from 13 collinear starts. The list's distances and energies, per Co, are from rougher runs with fewer k-points, on the structure relaxed from parallel spins. With the two compared states relaxed and with the full k-points, this state lies 24 meV per Co below parallel spins. The list leaves out further states, from +19.5 up."]}}